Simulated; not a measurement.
{"material": "amorphous SiO₂/largely crystalline HfO₂ with an oxide layer of Dy, at 3.6×10¹⁴ cations/cm²", "family": "thinner and thicker dipole layers between amorphous silica and largely crystalline hafnia", "design": {"dopant": "Dy", "codopant": null, "share": 50, "cations": 4}, "added_cations_1e14_per_cm2": {"Dy": 3.63}, "method": "Learned potentials made this structure. NEP89 quenched the two films, and PET-MAD relaxed them, and then, with every mass set to 25 u, melted the middle of the stack at 5000 K, held it at 3200 K for 4.5 ps, cooled it to 1400 K in 9 ps and then to 100 K, and relaxed it. r²SCAN in our DFT code at 500 eV (PAW, Γ point, dipole correction) then relaxed it for up to 12 steps, towards 0.12 eV/Å. Atoms tagged 0 stayed where the potentials put them, and those tagged 2 moved as one body. The undoped stacks' and crystalline oxides' values were calculated beforehand in our DFT code, with the same PAW files. A threshold shift is the vacuum step of a blank, which is the same stack with a layer of HfO₂, less this stack's. The learned potential is poor for open 4f shells, so it melted Y in place of Dy, and only the DFT relaxation tells the two apart. There Dy is trivalent, with its 4f electrons held in the core, so their levels are left out of the gap. The blank's layer has as many cations as this one. What HSE06 adds to the blank is taken from a blank with eight. No cell was tested for whether bonds still join the silica to the hafnia.", "check_against_measurements": "At this dose the method failed its check. With La, Al and Y, mean shifts from the blank were 0.165 V off, where predicting no shift gives 0.166, though the three came out in the measured order. From the stack with no layer, which wasn't the check's zero, they were 0.05 V off. The measured values were interpolated or scaled from other doses, and the other elements and quantities are unchecked at this one. Measured with Dy alone, in other stacks: about −0.25 V from a 1 nm cap, of which an unknown share reached the interface (Van Elshocht et al., Journal of Vacuum Science and Technology B 27, 209, 2009).", "limits": "There is no silicon channel, gate metal or fixed charge, and the layer was put at the interface by hand. The potentials have no explicit long-range electrostatics. PET-MAD's energies favour large dipoles more than r²SCAN's do, so it probably exaggerates differences between layers. The slab's free faces can set its gap. The melt's height is fixed by an assumed volume for each oxide, which the added thickness mostly repeats.", "note": "This is one small glass. Its step scatters from glass to glass by 0.6 to 1.2 V, depending on the layer, so only the mean of many is a prediction. A state's shares are as our DFT code divides it among the atoms, and another division would give other shares.", "caution": "Some of these results are doubtful; see the notes after them.", "zero_of_the_shifts": "The blank only adds HfO₂ to HfO₂, which should shift nothing, yet its vacuum step lies 0.21 ± 0.05 V from that of the stack with no layer, for an unknown cause. So the zero of these shifts is unsure by about that much, and those from the blank were mostly more negative than the measured ones. This layer's mean shift is negative from the blank and positive from the stack with no layer, so the calculation doesn't show which way it moves a threshold.", "threshold_shift_of_all_cells_V": {"mean": -0.096, "standard_error": 0.072, "cells": 127, "mean_from_the_stack_with_no_layer": 0.116}, "r2SCAN": {"vacuum_step_hafnia_less_silica_eV": 0.345, "slab_gap_eV": 3.397, "highest_filled_state_shares": {"O": 0.96, "Si": 0.0, "Hf": 0.04, "Dy": 0.0}, "lowest_empty_state_shares": {"O": 0.62, "Si": 0.35, "Hf": 0.01, "Dy": 0.01}, "threshold_shift_V": -1.736, "largest_force_left_eV_per_angstrom": 0.095, "dopants": {"Dy": {"effective_coordination_number": 4.67, "oxygen_bond_angstrom": 2.239, "share_of_its_oxygens_on_Si": 0.31, "share_of_its_oxygens_on_Hf": 0.75}}, "Si_O_Si_bridges": 43, "oxygens_on_one_Si": 10, "O_O_bonds": 0}, "structure_from_the_learned_potentials": {"cell_angstrom": [10.5, 10.5, 29.0], "elements": "O O O O O O O O O O Si O O Si O Si O Si Si Si O O Si O Si Si O O O O O O O O O Si Si Si Si O O O O Si Si Si Si O O O O O O Si O Si Si Si O Si Si O O O Si O O O O O O O O O Hf O O Hf O O O O Hf Hf O Hf Hf O O O O O O O Hf Hf Hf O O O Hf O O O O Hf O O O O O Hf Hf O O O O Hf O O O Hf Hf O O Hf Hf O O O Hf O Hf O O Hf Hf O Hf O Hf O O O O O Dy Dy O Dy O O O Dy", "tags": "1111110101100110011011001100011111101000000011001010110101000101010000002122121222221111211211111221122111122212122222112121221122222111112122111111111111", "positions_angstrom": [[8.42, 3.418, 15.057], [5.588, 1.363, 13.024], [9.661, 10.31, 11.369], [1.454, 0.497, 10.378], [2.507, 3.068, 11.52], [8.565, 1.892, 12.811], [4.453, 9.65, 7.236], [9.864, 10.5, 14.038], [8.537, 1.467, 6.787], [9.212, 6.462, 11.525], [1.89, 4.153, 10.45], [7.376, 3.233, 5.474], [0.946, 4.693, 7.476], [4.779, 0.158, 12.35], [5.571, 10.437, 10.929], [6.876, 3.673, 9.397], [5.668, 2.308, 6.999], [4.698, 8.158, 14.353], [2.019, 1.476, 11.576], [7.638, 4.477, 6.515], [7.901, 4.418, 10.493], [6.924, 2.122, 9.938], [7.037, 1.801, 6.259], [3.736, 7.984, 9.294], [9.749, 0.813, 12.642], [0.009, 10.34, 9.976], [4.227, 7.091, 6.888], [0.634, 2.072, 7.067], [2.06, 8.692, 7.369], [0.462, 8.471, 15.365], [0.355, 4.616, 10.952], [2.928, 5.353, 9.896], [9.028, 8.148, 13.525], [0.67, 1.68, 12.544], [10.326, 4.806, 16.029], [10.15, 5.696, 7.499], [8.526, 6.754, 12.956], [1.544, 3.213, 7.805], [5.978, 0.838, 9.646], [6.539, 0.26, 5.882], [0.088, 8.867, 9.201], [5.784, 6.479, 8.864], [7.687, 3.846, 8.013], [4.573, 2.698, 8.125], [5.582, 5.881, 12.725], [4.313, 6.458, 9.798], [0.469, 8.68, 7.619], [9.09, 5.178, 6.374], [5.73, 3.872, 16.457], [5.279, 3.87, 9.039], [4.573, 6.568, 13.828], [10.352, 9.984, 6.844], [3.233, 0.645, 12.189], [9.578, 9.013, 14.77], [9.738, 0.863, 8.974], [8.819, 4.948, 15.493], [5.798, 6.813, 7.257], [9.359, 5.246, 10.493], [4.536, 1.378, 9.081], [9.944, 0.983, 7.373], [3.575, 8.362, 7.706], [6.944, 6.744, 12.733], [6.461, 5.6, 6.428], [2.391, 3.965, 17.11], [6.073, 9.755, 7.098], [4.675, 9.236, 13.128], [9.519, 5.755, 8.993], [6.605, 8.215, 6.946], [3.15, 3.108, 7.464], [6.627, 10.364, 8.514], [1.504, 2.949, 9.393], [10.481, 7.232, 7.102], [4.648, 1.411, 21.709], [10.276, 5.868, 19.761], [1.145, 8.132, 23.098], [1.143, 9.386, 21.515], [6.178, 5.515, 19.718], [6.394, 5.548, 21.998], [5.904, 8.424, 19.224], [1.148, 6.66, 21.711], [6.394, 4.173, 23.468], [8.142, 9.388, 21.516], [9.895, 5.549, 21.998], [4.647, 2.88, 23.1], [5.896, 4.359, 13.196], [1.027, 0.332, 19.181], [8.347, 9.515, 19.314], [7.835, 5.725, 16.477], [8.145, 6.663, 21.708], [9.029, 5.576, 13.964], [2.833, 0.173, 19.957], [1.148, 4.135, 21.518], [2.846, 6.169, 19.895], [5.366, 6.48, 17.408], [4.633, 10.095, 19.074], [1.083, 7.284, 19.588], [1.97, 8.474, 16.674], [2.897, 1.733, 23.526], [2.895, 4.174, 23.477], [8.361, 0.729, 18.005], [2.238, 1.982, 16.791], [9.89, 1.734, 23.526], [2.897, 6.984, 23.526], [3.878, 2.297, 15.593], [8.175, 8.075, 18.08], [5.453, 1.824, 16.797], [1.557, 10.38, 17.262], [6.394, 9.424, 23.474], [8.146, 1.416, 21.7], [4.645, 6.663, 21.707], [3.389, 8.5, 18.463], [9.893, 0.298, 21.999], [6.9, 2.62, 13.72], [6.394, 6.982, 23.525], [9.895, 6.984, 23.524], [4.651, 9.387, 21.513], [4.642, 4.136, 21.517], [2.895, 0.298, 21.998], [5.734, 10.119, 17.271], [9.658, 0.673, 19.998], [1.144, 1.411, 21.715], [4.672, 6.848, 19.269], [4.647, 8.132, 23.098], [10.482, 8.976, 19.135], [2.895, 9.425, 23.467], [8.145, 2.882, 23.094], [6.552, 8.281, 16.992], [6.623, 0.352, 19.891], [8.145, 4.14, 21.512], [6.4, 1.731, 23.523], [8.144, 8.133, 23.099], [9.894, 4.176, 23.47], [6.397, 0.296, 21.998], [8.67, 3.712, 18.444], [6.327, 2.695, 18.561], [8.004, 2.094, 19.459], [6.808, 4.697, 17.948], [6.86, 1.469, 15.361], [1.145, 2.884, 23.102], [2.348, 4.505, 14.106], [2.896, 5.546, 22.003], [9.89, 9.425, 23.471], [1.346, 6.841, 17.662], [8.495, 9.468, 15.853], [0.609, 2.058, 15.571], [3.895, 1.218, 17.949], [0.549, 3.676, 14.11], [8.994, 1.188, 15.972], [4.896, 6.18, 11.272], [0.43, 4.453, 18.116], [3.452, 8.307, 15.381], [0.916, 2.185, 18.449], [6.117, 8.221, 15.072], [3.807, 4.644, 15.563]]}, "structure_after_r2SCAN": {"cell_angstrom": [10.5, 10.5, 29.0], "elements": "O O O O O O O O O O Si O O Si O Si O Si Si Si O O Si O Si Si O O O O O O O O O Si Si Si Si O O O O Si Si Si Si O O O O O O Si O Si Si Si O Si Si O O O Si O O O O O O O O O Hf O O Hf O O O O Hf Hf O Hf Hf O O O O O O O Hf Hf Hf O O O Hf O O O O Hf O O O O O Hf Hf O O O O Hf O O O Hf Hf O O Hf Hf O O O Hf O Hf O O Hf Hf O Hf O Hf O O O O O Dy Dy O Dy O O O Dy", "tags": "1111110101100110011011001100011111101000000011001010110101000101010000002122121222221111211211111221122111122212122222112121221122222111112122111111111111", "positions_angstrom": [[8.494, 3.532, 15.018], [5.628, 1.449, 12.988], [9.642, 10.35, 11.365], [1.46, 0.484, 10.375], [2.516, 3.081, 11.502], [8.564, 2.024, 12.717], [4.453, 9.65, 7.236], [9.779, 10.637, 14.019], [8.537, 1.467, 6.787], [9.215, 6.554, 11.466], [1.89, 4.168, 10.456], [7.376, 3.233, 5.474], [0.946, 4.693, 7.476], [4.807, 0.233, 12.348], [5.595, 10.456, 10.934], [6.876, 3.673, 9.397], [5.668, 2.308, 6.999], [4.72, 8.292, 14.373], [2.02, 1.492, 11.56], [7.638, 4.477, 6.515], [7.894, 4.44, 10.491], [6.934, 2.122, 9.911], [7.037, 1.801, 6.259], [3.736, 7.984, 9.294], [9.719, 0.909, 12.601], [0.006, 10.341, 9.985], [4.227, 7.091, 6.888], [0.634, 2.072, 7.067], [2.06, 8.692, 7.369], [0.453, 8.747, 15.435], [0.348, 4.631, 10.955], [2.938, 5.36, 9.895], [9.072, 8.204, 13.577], [0.665, 1.721, 12.5], [10.419, 4.966, 15.932], [10.15, 5.696, 7.499], [8.572, 6.841, 12.927], [1.544, 3.213, 7.805], [5.978, 0.838, 9.646], [6.539, 0.26, 5.882], [0.088, 8.867, 9.201], [5.784, 6.479, 8.864], [7.687, 3.846, 8.013], [4.573, 2.698, 8.125], [5.61, 5.999, 12.733], [4.314, 6.474, 9.812], [0.469, 8.68, 7.619], [9.09, 5.178, 6.374], [5.756, 4.221, 16.43], [5.279, 3.87, 9.039], [4.622, 6.704, 13.84], [10.352, 9.984, 6.844], [3.256, 0.701, 12.172], [9.552, 9.162, 14.792], [9.738, 0.863, 8.974], [8.904, 5.068, 15.422], [5.798, 6.813, 7.257], [9.353, 5.28, 10.503], [4.536, 1.378, 9.081], [9.944, 0.983, 7.373], [3.575, 8.362, 7.706], [6.985, 6.838, 12.718], [6.461, 5.6, 6.428], [2.438, 4.278, 16.966], [6.073, 9.755, 7.098], [4.69, 9.319, 13.114], [9.519, 5.755, 8.993], [6.605, 8.215, 6.946], [3.15, 3.108, 7.464], [6.627, 10.364, 8.514], [1.504, 2.949, 9.393], [10.481, 7.232, 7.102], [4.756, 1.881, 21.698], [10.381, 6.238, 19.754], [1.254, 8.602, 23.087], [1.251, 9.856, 21.504], [6.301, 5.905, 19.705], [6.502, 6.018, 21.987], [5.973, 8.832, 19.241], [1.256, 7.131, 21.7], [6.502, 4.643, 23.457], [8.25, 9.858, 21.504], [10.003, 6.02, 21.987], [4.755, 3.351, 23.089], [5.887, 4.473, 13.197], [1.128, 0.703, 19.17], [8.459, 9.887, 19.332], [7.952, 5.924, 16.359], [8.253, 7.134, 21.697], [9.1, 5.609, 13.846], [2.937, 0.592, 19.941], [1.257, 4.605, 21.507], [2.962, 6.583, 19.88], [5.558, 6.859, 17.423], [4.717, 10.483, 19.079], [1.181, 7.635, 19.581], [2.034, 8.776, 16.694], [3.005, 2.203, 23.515], [3.003, 4.644, 23.466], [8.483, 1.047, 17.967], [2.3, 2.283, 16.726], [9.999, 2.205, 23.514], [3.005, 7.455, 23.515], [3.958, 2.576, 15.518], [8.245, 8.428, 18.129], [5.518, 2.18, 16.793], [1.636, 10.71, 17.252], [6.503, 9.895, 23.463], [8.254, 1.886, 21.689], [4.754, 7.133, 21.696], [3.469, 8.883, 18.402], [10.001, 0.768, 21.988], [6.92, 2.738, 13.681], [6.502, 7.452, 23.514], [10.003, 7.454, 23.513], [4.76, 9.858, 21.502], [4.751, 4.606, 21.506], [3.003, 0.769, 21.987], [5.817, 10.501, 17.274], [9.764, 1.087, 19.974], [1.252, 1.881, 21.704], [4.811, 7.226, 19.259], [4.755, 8.602, 23.087], [10.583, 9.343, 19.142], [3.004, 9.896, 23.456], [8.253, 3.352, 23.083], [6.662, 8.688, 16.974], [6.73, 0.775, 19.871], [8.254, 4.61, 21.501], [6.508, 2.202, 23.512], [8.253, 8.603, 23.088], [10.002, 4.646, 23.459], [6.506, 0.766, 21.987], [8.782, 4.073, 18.404], [6.445, 3.07, 18.509], [8.117, 2.463, 19.419], [6.879, 5.07, 17.899], [6.894, 1.687, 15.346], [1.253, 3.354, 23.092], [2.386, 4.67, 13.913], [3.004, 6.016, 21.992], [9.998, 9.896, 23.46], [1.416, 7.143, 17.654], [8.432, 9.649, 15.835], [0.694, 2.244, 15.46], [3.964, 1.599, 17.916], [0.592, 3.834, 13.986], [9.075, 1.422, 15.94], [4.901, 6.251, 11.284], [0.523, 4.811, 18.055], [3.442, 8.456, 15.35], [1.018, 2.547, 18.388], [6.126, 8.421, 15.085], [3.836, 4.86, 15.403]]}, "notes_on_the_results": {"known_limit": "Where our DFT code holds a lanthanide's 4f shell in the core, it uses pslibrary's PAW files with an added f projector. That projector was set by agreement with VASP, so a repeat in VASP isn't wholly independent. "}, "run_times": ["melt and quench of 2 cells with the learned potential PET-MAD, 64 runs (154 atoms): 2,453 to 8,651 s each on 4 vCPUs (AMD EPYC, Intel Xeon).", "r²SCAN relaxation in our DFT code, 128 runs (154 atoms): 119 to 1,497 s each on 16 vCPUs (AMD EPYC, Intel Xeon).", "HSE06 single point in our DFT code, 4 runs (154 atoms): 420 to 805 s each on 16 vCPUs (AMD EPYC, Intel Xeon)."]}